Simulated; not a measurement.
{"formula": "MgP4", "space_group": "P2_1/c", "property": "Seebeck coefficient against doping and temperature", "of": {"carriers": "electrons"}, "method": {"name": "Boltzmann equation at a constant relaxation time, on r²SCAN's bands with spin–orbit coupling", "program": "The DFT code and BoltzTraP2 26.3.1", "known_error": "In our tests on 18 doped crystals with gaps under 1 eV in r²SCAN, it missed 76 measured coefficients by 24 μV/K in the median, and nine in ten by under 100."}, "notes": ["BoltzTraP2 interpolated the bands from 468 k-points that symmetry leaves distinct, and misses further points near the edges by about 1 meV.", "Each mass is that of one parabolic band with as many electrons and the same conductivity or Seebeck coefficient. Those are of the electrons alone, and count the undoped crystal's own among them.", "The values without an axis are for grains of all orientations side by side. In so low a symmetry the axes are the conductivity's principal ones, which are found anew at each doping and temperature.", "While one sign of carrier conducts, the coefficient depends on how the relaxation time changes with energy, and not on its length. The second set of values has scattering in proportion to the density of states, which in doped crystals missed measurements by more, nearly always falling short, and sometimes had the wrong sign.", "The highest power factor is sought among the dopings of 10¹⁷ to 10²¹ per cm³ that give the coefficient the carriers' own sign, and leave the Fermi level within 0.5 eV of the gap.", "Doping only moves the Fermi level in the static crystal's bands, which is crude at 10²¹ per cm³. Phonon drag and polarons are left out, and whether the crystal can be so doped or so heated isn't calculated."], "caution": "Some of these results are doubtful; see the notes after them.", "values": {"net_doping_per_cm3": [1e+18, 1e+19, 1e+20, 1e+21], "seebeck_coefficient_microvolt_per_K": {"300 K": [-474, -280, -117, -24], "600 K": [-569, -374, -188, -48], "900 K": [-285, -415, -232, -69]}, "seebeck_coefficient_with_scattering_by_density_of_states_microvolt_per_K": {"300 K": [-410, -219, -73, -17], "600 K": [-515, -321, -149, -34], "900 K": [-334, -376, -198, -48]}, "seebeck_coefficient_by_axis_microvolt_per_K": {"best conducting": {"300 K": [-480, -286, -123, -23], "600 K": [-577, -380, -192, -46], "900 K": [-463, -424, -234, -65]}, "second": {"300 K": [-461, -266, -94, -28], "600 K": [-540, -347, -198, -55], "900 K": [36, -424, -244, -81]}, "third": {"300 K": [-471, -278, -122, -24], "600 K": [-576, -382, -161, -46], "900 K": [-221, -372, -209, -68]}}, "conductivity_over_relaxation_time_1e18_per_ohm_m_s": {"300 K": [0.056, 0.56, 5.1, 44], "600 K": [0.051, 0.51, 4.8, 43], "900 K": [0.097, 0.49, 4.7, 43]}, "conductivity_over_relaxation_time_by_axis_1e18_per_ohm_m_s": {"best conducting": {"300 K": [0.099, 0.98, 9.4, 84], "600 K": [0.094, 0.94, 9.2, 83], "900 K": [0.16, 0.92, 8.9, 81]}, "second": {"300 K": [0.04, 0.39, 3.2, 29], "600 K": [0.031, 0.3, 2.7, 29], "900 K": [0.074, 0.28, 2.8, 29]}, "third": {"300 K": [0.031, 0.3, 2.7, 18], "600 K": [0.028, 0.28, 2.6, 18], "900 K": [0.06, 0.26, 2.3, 18]}}, "undoped_seebeck_coefficient_microvolt_per_K": {"600 K": -39, "900 K": -35}, "undoped_seebeck_coefficient_with_scattering_by_density_of_states_microvolt_per_K": {"600 K": -20, "900 K": -150}, "undoped_seebeck_coefficient_by_axis_microvolt_per_K": {"best conducting": {"600 K": -368, "900 K": -276}, "second": {"600 K": 271, "900 K": 236}, "third": {"600 K": 92, "900 K": 58}}, "undoped_conductivity_over_relaxation_time_1e18_per_ohm_m_s": {"600 K": 0.0033, "900 K": 0.081}, "undoped_conductivity_over_relaxation_time_by_axis_1e18_per_ohm_m_s": {"best conducting": {"600 K": 0.0042, "900 K": 0.11}, "second": {"600 K": 0.0035, "900 K": 0.08}, "third": {"600 K": 0.0021, "900 K": 0.054}}, "undoped_carriers_of_each_sign_per_cm3": {"600 K": 3.4e+16, "900 K": 9.4e+17}, "fermi_level_above_the_conduction_band_bottom_eV": {"300 K": [-0.08, -0.01, 0.08, 0.38], "600 K": [-0.21, -0.09, 0.05, 0.38], "900 K": [-0.34, -0.19, 0.01, 0.37]}, "conductivity_mass_in_electron_masses": {"300 K": [0.5, 0.51, 0.55, 0.65], "600 K": [0.55, 0.56, 0.58, 0.65], "900 K": [0.59, 0.59, 0.6, 0.66]}, "seebeck_mass_in_electron_masses": {"300 K": [0.86, 0.87, 0.94, 0.81], "600 K": [0.91, 0.91, 0.93, 0.8], "900 K": [0.91, 0.91, 0.9, 0.79]}, "highest_power_factor_over_relaxation_time_1e10_W_per_m_K2_s": {"300 K": 7.0, "600 K": 18, "900 K": 29}, "doping_at_that_power_factor_per_cm3": {"300 K": 9e+19, "600 K": 2e+20, "900 K": 3e+20}, "seebeck_coefficient_at_that_power_factor_microvolt_per_K": {"300 K": -125, "600 K": -146, "900 K": -155}, "gap_of_these_bands_eV": 0.77}, "structure": {"cell": {"a": 5.176, "b": 5.104, "c": 7.56, "beta": 98.76}, "sites": [["Mg", "2a", 0, 0, 0], ["P", "4e", 0.2536, 0.206, 0.7536], ["P", "4e", 0.3975, 0.6086, 0.0994]], "relaxed_in": "r²SCAN", "starting_structure": "a measured one from the Crystallography Open Database"}, "ground_state": {"method": "r²SCAN", "program": "dft", "energy_above_hull_meV_per_atom": 0, "magnetic_order": "none"}, "notes_on_the_results": {"notes": ["The undoped crystal's own electrons and holes change the coefficient by 10 μV/K or more up to 10¹⁸ per cm³ at 900 K, and the second set's often at heavier doping and lower temperature too. Those values hang on the gap, and on giving electrons and holes the same relaxation time. r²SCAN usually makes a gap too narrow. HSE06 gives these bands a gap of 1.20 eV.", "The bands have a gap of 0.77 eV, against a gap of 0.77 eV without spin–orbit coupling.", "Within 0.3 eV of their bottom, the conduction bands have minima at a point near k = (0.11, 0, −0.19) (2 valleys). Here k is in the reciprocal axes of the conventional cell. Valleys with a barrier of under 15 meV between them count as one.", "The undoped values hang on the gap, and the coefficient above all on the assumption that electrons and holes have the same relaxation time. At 600 K they hold only for a perfect crystal, since a real one's defects can outnumber so few carriers. At 300 K the gap is too wide for the sums to give them.", "The remaining notes are on the crystal's structure and ground state.", "At its size, the gap in r²SCAN is typically 20 to 40% too narrow, by our tests, and can be under half the real one."]}, "run_times": {"this_property": ["r²SCAN+SOC single point with band energies, 3 runs (10 atoms, 90 k-points): from 11 s (bands at 63 k-points) to 25 s (bands at 241 k-points) on 16 vCPUs (AMD EPYC), summing to 60 s.", "BoltzTraP2, band interpolation and Boltzmann transport (10 atoms, 8 bands, 468 irreducible k-points): 5 s on 4 vCPUs (AMD EPYC).", "BoltzTraP2, band interpolation and search for valleys (10 atoms, 8 bands, 468 irreducible k-points): 4 s on 4 vCPUs (AMD EPYC).", "Together these used 17 vCPU-minutes."]}}